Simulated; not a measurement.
{"property": "how strain changes a hop's barrier", "host": "zinc-blende GaAs", "formula": "GaAs", "defect": "an interstitial Al", "symbol": "Al_i", "method": "Plane-wave PAW DFT, in a supercell of 256 sites with one k-point away from Γ, Gaussian smearing of 0.01 eV and no symmetry, at 0 K and without vibrations, dispersion or spin–orbit coupling. The starts are the lowest form and the highest saddle of the lowest path for long-range travel that a search with elastic bands had found in r²SCAN, without strain and with an older build. r²SCAN relaxed the atoms to 0.005 eV/Å without strain, and to 0.01 at each strain of the series. The saddle, to twice those forces, came from a minimum-mode search that tested its curvature and order once but not its ends, and was mostly followed by relaxations across that mode and our own Newton steps along it. HSE06 and PBEsol each moved the atoms again, without strain. Each method has its own lattice and elastic constants, and its cutoff's middle is 450 eV in r²SCAN, 390 eV in HSE06 and 390 eV in PBEsol. Each relaxed cell was searched for lower electronic states. A strained one starts from the unstrained structure and magnetic order, so another form may come lower under strain. Dipoles come from the stress less the perfect supercell's, averaged over the defect's own symmetry. Charged formation energies have Kumagai and Oba's correction, with r²SCAN's static permittivity and its slope in the strain. Their dipoles take the band edge's own slope, in place of the program's estimated offset. A barrier is a plain difference of energies.", "known_error": "This kind missed its check against measurements. The main methods missed five measured migration volumes, all small, by 93% of their mean size on average. Only one was in a host with a gap, germanium, where r²SCAN has the right sign but over twice the size. No saddle's anisotropy was checked. A migration volume can depend on the supercell's size, mostly in oxides and Ge. In r²SCAN a larger supercell changed 13 of 77 migration volumes by over 10% and 0.5 Å³, with a median of 19% among those. Ten of them were among the 32 in oxides, and two among the five in Ge.", "definitions": "Strain and stress are positive in tension. The conventional cell's a lies along x and its b in the plane of x and y, and tensors are listed as xx, yy, zz, yz, xz and xy. The elastic dipole is minus the formation energy's slope in the strain, with the atoms' chemical potentials fixed. The relaxation volume is that energy's slope in the pressure, where 1 Å³ is 6.24 meV/GPa. It's the crystal's change of volume at a fixed number of sites. An atom's listed neighbours are only its nearest, and may leave out bonds that are over about a tenth longer. A charged defect's values depend on where its electrons go, and have the Fermi level tied to the valence band's top unless they name the conduction band. Where a strain splits either edge, dipoles and slopes take its mean. The barrier is the saddle's energy over the lowest form's, which needn't lie beside it, and leaves out the defect's formation. The migration dipole is the saddle's less the mean over the lowest form's orientations, and a positive migration volume means that pressure raises the barrier. Under biaxial strain the crystal is a film on the named plane with a free face, and under uniaxial stress a bar along the named direction with free sides, both by linear elasticity. Slopes are for the printed orientation under each equivalent plane or direction. The series takes at each sign the one that lowers the energy most, as if the defect could turn, and does so for the form and the saddle separately, so it gives the easiest copy of this hop, which needn't be enough for long-range travel. The barrier's slopes hold only while a strain splits the lowest form's orientations by less than kT.", "notes": ["This charge needn't be the stable one at a given Fermi level."], "host_crystal": {"space_group": "F-43m", "a_b_c_Å": {"r²SCAN": [5.668, 5.668, 5.668], "HSE06": [5.684, 5.684, 5.684], "PBEsol": [5.659, 5.659, 5.659]}, "volume_per_atom_Å3": {"r²SCAN": 22.76, "HSE06": 22.95, "PBEsol": 22.66}, "bulk_modulus_GPa": {"r²SCAN": 72, "HSE06": 72, "PBEsol": 69}, "elastic_constants_in_r²SCAN_GPa": {"C11": 117, "C12": 50, "C44": 60}, "band_gap_eV": {"r²SCAN": 0.96, "HSE06": 1.28, "PBEsol": 0.43}, "gap_under_pressure_meV_per_GPa": {"r²SCAN": 110.7, "HSE06": 117.0, "PBEsol": 107.0}}, "lowest_form": {"charge": 3, "net_spin_μB": 0, "structure_in_r²SCAN": {"point_group_within_0.04_Å": "-43m", "in_words": "One Al lies between the sites, with 4 As at 2.48 Å.", "nearest_atoms_Å": ["Al 0.00 0.00 0.00", "As -1.43 -1.43 1.43", "As 1.43 1.43 1.43", "As 1.43 -1.43 -1.43", "As -1.43 1.43 -1.43"]}, "Bader_charges_and_volumes_in_r²SCAN": "Al +2.12 e and 6.4 Å³; the perfect host's As -0.77 e and 28.9 Å³; the perfect host's Ga +0.77 e and 16.6 Å³", "elastic_dipole_eV": {"r²SCAN": [11.8, 11.8, 11.8, 0.0, 0.0, 0.0], "HSE06": [11.6, 11.6, 11.6, 0.0, 0.0, 0.0], "PBEsol": [11.4, 11.4, 11.4, 0.0, 0.0, 0.0]}, "relaxation_volume_Å3": {"r²SCAN": 26.2, "HSE06": 25.9, "PBEsol": 26.4}, "relaxation_volume_with_the_Fermi_level_at_the_conduction_band_Å3": {"r²SCAN": 79.4, "HSE06": 82.1, "PBEsol": 77.8}}, "saddle": {"charge": 3, "net_spin_μB": 0, "structure_in_r²SCAN": {"point_group_within_0.04_Å": "3m", "in_words": "One Al lies between the sites, with 3 As at 2.47 Å and 3 Ga at 2.62 Å. The host's other largest moves are Ga by 0.31 Å, Ga by 0.31 Å and Ga by 0.31 Å.", "nearest_atoms_Å": ["Al 0.00 0.00 0.00", "As -0.51 -2.36 0.51", "As 2.36 0.51 0.51", "As -0.51 0.51 -2.36", "Ga 1.00 -1.00 2.21", "Ga -2.21 -1.00 -1.00", "Ga 1.00 2.21 -1.00"]}, "Bader_charges_and_volumes_in_r²SCAN": "Al +2.00 e and 7.7 Å³", "elastic_dipole_eV": {"r²SCAN": [12.1, 12.1, 12.1, -0.4, 0.4, 0.4], "HSE06": [11.7, 11.7, 11.7, -0.5, 0.5, 0.5], "PBEsol": [12.1, 12.1, 12.1, -0.4, 0.4, 0.4]}, "relaxation_volume_Å3": {"r²SCAN": 26.7, "HSE06": 26.0, "PBEsol": 28.1}, "relaxation_volume_with_the_Fermi_level_at_the_conduction_band_Å3": {"r²SCAN": 79.9, "HSE06": 82.2, "PBEsol": 79.5}}, "hop": {"largest_moves_between_its_ends": "Al by (-1.4, 1.4, 1.4) Å", "barrier_eV": {"r²SCAN": 0.92, "HSE06": 0.96, "PBEsol": 0.83}, "migration_dipole_eV": {"r²SCAN": [0.2, 0.2, 0.2, -0.4, 0.4, 0.4], "HSE06": [0.0, 0.0, 0.0, -0.5, 0.5, 0.5], "PBEsol": [0.7, 0.7, 0.7, -0.4, 0.4, 0.4]}, "migration_volume_Å3": {"r²SCAN": 0.4, "HSE06": 0.1, "PBEsol": 1.6}, "slopes_of_the_barrier": {"meV_per_%_of_biaxial_strain": {"(0 0 1), (0 1 0), (1 0 0)": {"r²SCAN": -2, "HSE06": 0, "PBEsol": -8}}, "meV_per_%_of_strain_under_uniaxial_stress": {"[1 1 0], [0 1 -1], [1 0 1]": {"r²SCAN": -5, "HSE06": -5, "PBEsol": -8}, "[1 -1 0], [1 0 -1], [0 1 1]": {"r²SCAN": 3, "HSE06": 5, "PBEsol": 1}}}, "classical_rates_with_an_assumed_prefactor_of_1e13_per_s": {"at_400_°C": {"log10_of_hops_per_s": {"r²SCAN": 6.1, "HSE06": 5.8, "PBEsol": 6.8}, "factor_at_1_GPa_of_pressure": {"r²SCAN": 0.95, "HSE06": 0.99, "PBEsol": 0.84}, "range_of_the_methods_in_decades": 1.0}}}, "agreement_of_the_methods": "Each of the defect's volumes and slopes has 3 methods. Of the 6 that aren't close to zero, they agree on every sign, and their range is a median 6% of the largest size.", "series_in_r²SCAN": {"hydrostatic_pressure": {"volume_change_%": [-1.5, 0.0, 1.5], "pressure_GPa": [1.13, 0.0, -1.05], "lowest_form": {"mean_distance_from_Al_to_its_4_nearest_As_Å": [2.469, 2.476, 2.483]}, "saddle": {"mean_distance_from_Al_to_its_3_nearest_As_Å": [2.446, 2.466, 2.486]}, "barrier_eV": [0.929, 0.923, 0.923]}, "biaxial_strain_on_(0 0 1)_unless_another_is_named": {"strain_%": [-2.0, -1.0, 0.0, 1.0, 2.0], "stress_GPa": [-2.68, -1.29, 0.0, 1.2, 2.31], "volume_change_per_unit_strain": 1.15, "lowest_form": {"mean_distance_from_Al_to_its_4_nearest_As_Å": [2.466, 2.471, 2.476, 2.481, 2.487]}, "saddle": {"mean_distance_from_Al_to_its_3_nearest_As_Å": [2.435, 2.449, 2.466, 2.48, 2.489]}, "barrier_eV": [0.924, 0.924, 0.923, 0.919, 0.908]}, "uniaxial_stress_along_[1 1 0]_unless_another_is_named": {"strain_%": [-1.0, 0.0, 1.0], "stress_GPa": [-1.26, 0.0, 1.19], "volume_change_per_unit_strain": 0.56, "lowest_form": {"mean_distance_from_Al_to_its_4_nearest_As_Å": [2.474, 2.476, 2.479]}, "saddle": {"direction": ["[1 -1 0]", null, "[1 1 0]"], "mean_distance_from_Al_to_its_3_nearest_As_Å": [2.457, 2.466, 2.47]}, "barrier_eV": [0.92, 0.923, 0.918]}}, "run_times": ["r²SCAN relaxation and search for lower states of the perfect supercell, in the DFT code (256 atoms): 281 s on 32 vCPUs (AMD EPYC).", "r²SCAN relaxation and search for lower states, in the DFT code (257 atoms): 469 s on 32 vCPUs (AMD EPYC).", "r²SCAN relaxations and searches for lower states under strain of the perfect supercell, in the DFT code, 4 runs (256 atoms): 476 to 838 s each on 32 vCPUs (AMD EPYC).", "r²SCAN relaxations and searches for lower states under strain, in the DFT code (257 atoms): 2,798 s on 32 vCPUs (AMD EPYC).", "r²SCAN saddle search and search for lower states, in the DFT code (257 atoms): 2,122 s on 32 vCPUs (AMD EPYC).", "r²SCAN saddle searches and searches for lower states under strain, in the DFT code (257 atoms): 7,212 s on 32 vCPUs (Intel Xeon).", "HSE06 relaxation and search for lower states of the perfect supercell, in the DFT code (256 atoms): 90 s on one H200.", "HSE06 relaxation and search for lower states, in the DFT code (257 atoms): 88 s on one H200.", "HSE06 saddle search and search for lower states, in the DFT code (257 atoms): 111 s on one H200.", "PBEsol relaxation and search for lower states of the perfect supercell, in the DFT code (256 atoms): 171 s on 32 vCPUs (AMD EPYC).", "PBEsol relaxation and search for lower states, in the DFT code (257 atoms): 531 s on 32 vCPUs (Intel Xeon).", "PBEsol saddle search and search for lower states, in the DFT code (257 atoms): 311 s on 32 vCPUs (AMD EPYC)."]}